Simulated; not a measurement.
{"material": "amorphous Hf₆₆Zr₃₄ oxide", "nominal_atomic_percent": {"Hf": 22.0, "O": 66.67, "Zr": 11.33}, "how_its_cells_were_made": "The learned potential PET-MAD-S 1.6 cooled 6 melts of about 100 atoms (starting temperature 4300 to 4500 K) at 95 to 290 K/ps, with its pressure corrected to DFT's, to 45% of their starting temperature, and then to 300 K in a few ps. VASP, in r²SCAN+rVV10 without spin, then relaxed each glass's atoms and volume at 0 K. Springs kept the hot anions from pairing. So fast a quench leaves more disorder than a real glass has, and the composition may really crystallise or unmix.", "cell": "Number 6 of 6. One cell's values scatter about the glass's.", "atoms_in_the_cell": {"Hf": 22, "O": 66, "Zr": 11}, "structure": {"method": "A learned potential's quench, last relaxed in r²SCAN+rVV10 by our DFT code.", "cubic_cell_side_angstrom": 10.793, "positions_angstrom": {"Hf": [[6.42, 1.1, 7.08], [4.61, 4.15, 1.33], [4.84, 3.97, 7.02], [1.17, 2.21, 2.13], [8.92, 3.14, 1.62], [1.34, 0.2, 5.13], [7.4, 6.08, 1.72], [6.03, 10.4, 2.48], [1.67, 5.42, 2.63], [4.5, 7.8, 1.15], [7.77, 8.8, 7.37], [10.46, 4.02, 5.26], [7.68, 6.78, 4.95], [4.69, 6.03, 4.36], [5.02, 0.8, 10.69], [4.26, 1.67, 3.83], [2.85, 3.76, 9.39], [8.63, 8.91, 1.6], [6.72, 3.49, 4.08], [4.4, 9.08, 5.63], [2.16, 6.71, 10.22], [9.98, 6.19, 10.56]], "O": [[0.05, 2.01, 5.38], [4.78, 3.7, 3.41], [3.88, 0.01, 9.33], [4.67, 10.41, 4.02], [7.25, 6.82, 7.09], [9.13, 5.08, 1.29], [4.36, 2.82, 10.57], [5.96, 5.09, 8.41], [8.7, 3.23, 3.79], [4.74, 1.37, 1.93], [1.49, 9.46, 4.02], [9.99, 1.27, 9.0], [3.08, 10.63, 6.33], [6.62, 5.63, 3.5], [8.2, 0.02, 7.83], [3.78, 2.47, 7.91], [10.08, 10.48, 4.96], [6.42, 8.25, 1.94], [8.49, 2.5, 10.56], [2.66, 3.57, 1.97], [9.52, 10.07, 0.19], [0.8, 6.01, 1.04], [3.74, 6.1, 2.55], [1.66, 0.55, 1.21], [0.05, 3.14, 0.66], [6.06, 9.96, 6.5], [10.51, 8.83, 2.22], [3.25, 5.12, 0.08], [6.89, 3.81, 1.84], [3.41, 5.16, 8.1], [0.94, 4.93, 9.52], [2.28, 1.53, 3.89], [4.26, 7.75, 7.18], [8.03, 1.44, 5.82], [4.65, 9.8, 1.03], [9.05, 5.01, 9.21], [2.43, 8.14, 0.99], [1.4, 10.08, 9.47], [6.71, 1.46, 3.49], [9.64, 3.27, 7.32], [9.42, 8.38, 8.32], [6.63, 8.54, 9.0], [5.64, 5.94, 0.77], [0.73, 6.51, 3.98], [0.53, 3.9, 3.39], [0.99, 4.94, 6.3], [7.97, 10.06, 3.13], [5.26, 2.23, 5.59], [6.82, 3.05, 7.48], [9.97, 1.49, 2.44], [1.91, 7.3, 8.31], [3.61, 4.95, 5.61], [5.84, 7.7, 4.84], [8.41, 7.32, 0.34], [0.67, 10.78, 7.15], [4.1, 7.49, 10.04], [0.33, 7.82, 10.16], [6.21, 4.82, 5.66], [8.63, 7.24, 3.13], [8.79, 8.32, 5.55], [6.35, 1.01, 9.15], [0.8, 8.04, 6.21], [3.3, 7.45, 4.89], [1.46, 2.34, 9.02], [8.84, 5.22, 5.67], [6.97, 0.2, 0.73]], "Zr": [[2.47, 0.67, 8.25], [0.5, 8.76, 8.13], [10.63, 8.29, 4.32], [8.78, 0.93, 3.98], [9.76, 1.21, 6.98], [0.94, 9.59, 0.66], [7.87, 4.76, 7.52], [2.27, 6.45, 6.48], [10.37, 3.23, 9.44], [5.43, 7.05, 8.58], [8.27, 0.57, 9.93]]}}, "density": {"method": "The volume that VASP's r²SCAN+rVV10 gave after the learned potential's quench.", "known_error": "It was 4% from the measured density (root mean square) in 45 oxide glasses and dense films.", "g_per_cm3": 7.91}, "thermal_conductivity": {"method": "Calculated by the harmonic theory of Allen and Feldman, in r²SCAN+rVV10 without spin, by our plane-wave PAW DFT code. That relaxed the cell's atoms again at its volume, to 0.003 eV/Å, and found its force constants by perturbation theory, at 500 eV and Γ. They were interpolated to 4×4×4 wavevectors, with the long-ranged forces of the Born charges. A mode's diffusivity sums its couplings to the others by the heat flux, and we gave that sum's delta function a Gaussian's standard deviation of 1.1 meV, which is four spacings of the lower half of the modes. The modes have Bose–Einstein statistics, and the structure is frozen at every temperature. Anharmonicity, the long free paths of sound waves, any electrons' heat and a film's interfaces are left out.", "known_error": "It usually reads low, and it failed its check on films. For about 55 bulk oxide glasses at room temperature, it gave a median 0.8 of the measured value, and 0.65 to 1.1 for eight in ten. About a quarter of those were measured as diffusivities, which we multiplied by our own heat capacities. For 19 oxide and nitride films the median was 0.8 too, but that range was 0.5 to 1.6, and it predicted the changes between one laboratory's films no better than assuming none. In–Zn and In–Ga–Zn oxides read 0.45 to 0.75, and no oxide of Hf or Zr could be checked. Other temperatures are nearly unchecked, and the cold values can be much lower still, as Si₃N₄'s was at 100 K.", "at_300_k_w_per_m_k": 0.846, "along_x_y_and_z_at_300_k_w_per_m_k": [0.869, 0.85, 0.818], "by_temperature_w_per_m_k": {"100 K": 0.41, "150 K": 0.572, "200 K": 0.694, "250 K": 0.782, "300 K": 0.846, "400 K": 0.925, "500 K": 0.969, "600 K": 0.995}}, "dielectric_response": {"method": "Perturbation theory in r²SCAN+rVV10 by our DFT code, on a shifted 2×2×2 mesh, with the ions' part from the harmonic modes at Γ. One soft mode can dominate that part in a cell.", "known_error": "These weren't themselves checked against measurements. In 356 oxide cells both constants were a median 2% above those of a method in VASP, whose static constant erred by about 25% against measured oxides. That one was 1.6 to 1.8 times too high for five of nine films with much La or Zr, and only 0.4 to 0.6 of the four highest measured constants, those of Nb₂O₅, SrTa₂O₆, LaLuO₃ and a bismuth borate.", "electronic_dielectric_constant": 4.4, "static_dielectric_constant": 20.5, "mean_born_charges_e": {"Hf": 4.98, "O": -2.51, "Zr": 5.09}}, "notes_on_the_results": {"remarks": ["1 of the 6 melts showed Bragg peaks at first, and ended amorphous only when cooled again, faster."]}, "run_times": ["r²SCAN+rVV10 relaxation, perturbation theory with a field and Allen–Feldman sums in our DFT code (99 atoms): 724 s on 16 vCPUs (AMD EPYC)."]}